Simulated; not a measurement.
{"material": "amorphous SiO₂/largely crystalline HfO₂ with an oxide layer of 50% In and 50% Sr", "family": "dipole layers between amorphous silica and largely crystalline hafnia", "design": {"dopant": "Sr", "codopant": "In", "share": 50}, "added_cations_1e14_per_cm2": {"In": 3.63, "Sr": 3.63}, "method": "Learned potentials made this structure. NEP89 quenched the two films, and PET-MAD relaxed them, and then, with every mass set to 25 u, melted the middle of the stack at 5000 K, held it at 3200 K for 4.5 ps, cooled it to 1400 K in 9 ps and then to 100 K, and relaxed it. r²SCAN at 500 eV (PAW, Γ point, dipole correction) then relaxed it for up to 12 steps, towards 0.12 eV/Å. Atoms tagged 0 stayed where the potentials put them, and those tagged 2 moved as one body. The undoped stacks' and crystalline oxides' values were calculated beforehand in the DFT code, with the same PAW files. A threshold shift is the vacuum step of a blank, which is the same stack with a layer of HfO₂, less this stack's.", "check_against_measurements": "This method missed its check: for six elements, differences between mean shifts were 0.32 V off, where 0.25 was allowed and predicting no change gives 0.44. That supports a large change's direction, and not its size. The other quantities are unchecked. No measured shift was compared for In. Measured with Sr alone, in other stacks: the most negative of five caps of unknown dose (Kirsch et al., Applied Physics Letters, 2008), whose shifts were 0.25 to 0.6 V in size (Sivasubramani et al., VLSI Symposium 2007).", "limits": "There is no silicon channel, gate metal or fixed charge, and the layer was put at the interface by hand. The potentials have no explicit long-range electrostatics. PET-MAD's energies favour large dipoles more than r²SCAN's do, so it probably exaggerates differences between layers. The slab's free faces can set its gap. The melt's height is fixed by an assumed volume for each oxide, which the added thickness mostly repeats.", "note": "This is one small glass. Its step scatters from glass to glass by 0.6 to 1.2 V, depending on the layer, so only the mean of many is a prediction. A state's shares are as the DFT code divides it among the atoms, and another division would give other shares.", "zero_of_the_shifts": "The blank only adds HfO₂ to HfO₂, which should shift nothing, yet its vacuum step lies 0.26 ± 0.05 V from that of the stack with no layer, for an unknown cause. So the zero of these shifts is unsure by about that much, and those from the blank were mostly more negative than the measured ones.", "threshold_shift_of_all_cells_V": {"mean": -0.814, "standard_error": 0.07, "cells": 127, "mean_from_the_stack_with_no_layer": -0.549}, "r2SCAN": {"vacuum_step_hafnia_less_silica_eV": -1.007, "slab_gap_eV": 3.49, "highest_filled_state_shares": {"Si": 0.0, "O": 0.95, "Hf": 0.04, "Sr": 0.0, "In": 0.0}, "lowest_empty_state_shares": {"Si": 0.02, "O": 0.55, "Hf": 0.08, "Sr": 0.04, "In": 0.31}, "threshold_shift_V": -0.858, "largest_force_left_eV_per_angstrom": 0.134, "dopants": {"In": {"effective_coordination_number": 4.88, "oxygen_bond_angstrom": 2.131, "share_of_its_oxygens_on_Si": 0.39, "share_of_its_oxygens_on_Hf": 0.67}, "Sr": {"effective_coordination_number": 5.26, "oxygen_bond_angstrom": 2.559, "share_of_its_oxygens_on_Si": 0.63, "share_of_its_oxygens_on_Hf": 0.53}}, "Si_O_Si_bridges": 41, "oxygens_on_one_Si": 14, "O_O_bonds": 0}, "structure_from_the_learned_potentials": {"cell_angstrom": [10.5, 10.5, 29.0], "elements": "Si O O O O Si O Si O O O O O O O O Si O O O O Si Si O Si Si Si Si O O O O O O O O O Si O O O Si Si O O O Si O Si Si Si Si O O Si O O O O O O O Si Si O O Si Si O Si O O O O O O O Hf O O O O O O Hf Hf Hf Hf Hf Hf Hf O O Hf Hf Hf Hf Hf Hf Hf Hf Hf Hf O O O O O Hf O O O Hf O O Hf O O O O O O O O O O O O O Hf O O Hf O O O O O Hf O O O O O O Sr O O O O O O In Sr In In O Sr Sr O O In", "tags": "000001100110010111111111100010001000000110111110011101001001010011111110221112121112121112222121111112212212211121221112221222122211222211122112111111111111111111", "positions_angstrom": [[9.438, 1.567, 7.32], [3.667, 6.087, 7.479], [10.252, 8.343, 5.7], [7.912, 2.169, 7.473], [0.241, 3.894, 8.601], [2.341, 7.659, 14.877], [6.888, 1.769, 11.558], [0.986, 3.529, 7.228], [6.335, 0.138, 7.234], [6.395, 6.32, 11.94], [0.366, 8.8, 18.123], [3.45, 8.221, 9.003], [4.907, 9.695, 5.343], [1.392, 2.106, 10.59], [9.073, 8.654, 8.199], [2.794, 4.11, 12.654], [1.596, 5.133, 13.066], [7.353, 4.204, 10.04], [1.171, 6.046, 11.767], [5.387, 2.515, 16.212], [3.851, 8.221, 14.662], [6.178, 7.426, 10.76], [8.862, 4.913, 10.078], [2.303, 6.226, 14.086], [10.263, 6.854, 11.757], [6.342, 1.71, 7.59], [2.511, 9.424, 8.413], [1.383, 8.343, 5.903], [1.345, 8.867, 14.556], [2.467, 2.821, 7.35], [5.47, 8.047, 7.283], [5.261, 2.635, 6.774], [5.103, 4.822, 13.666], [9.355, 0.16, 6.539], [1.267, 4.969, 6.554], [10.402, 2.577, 6.464], [9.43, 6.233, 8.94], [3.481, 10.419, 5.754], [10.253, 1.352, 8.714], [1.905, 10.224, 9.659], [5.375, 6.66, 9.548], [2.72, 5.62, 6.233], [4.137, 1.926, 15.392], [9.083, 5.77, 11.432], [5.957, 2.091, 9.151], [5.55, 8.758, 11.375], [4.334, 3.642, 12.795], [7.583, 8.795, 5.954], [6.082, 9.27, 6.419], [6.359, 2.916, 10.507], [4.83, 9.396, 15.217], [9.068, 7.721, 9.476], [2.229, 6.995, 5.469], [0.907, 0.095, 12.16], [9.071, 9.065, 6.61], [2.196, 9.582, 5.184], [5.817, 9.878, 13.991], [1.453, 8.596, 7.509], [3.56, 4.339, 5.566], [7.62, 7.824, 10.146], [3.37, 10.364, 7.395], [3.511, 0.701, 11.564], [4.518, 7.212, 8.292], [3.714, 2.834, 6.253], [9.611, 3.445, 10.601], [9.931, 0.638, 14.844], [2.0, 0.598, 11.046], [6.593, 5.502, 13.341], [0.327, 4.446, 13.747], [0.186, 2.627, 9.675], [5.055, 3.52, 11.338], [3.457, 1.497, 5.323], [0.357, 9.949, 21.789], [3.862, 2.175, 21.998], [6.889, 6.652, 14.467], [9.07, 0.891, 20.012], [5.692, 0.88, 19.775], [7.36, 0.703, 23.378], [4.027, 3.864, 18.12], [7.356, 9.948, 21.791], [8.415, 9.878, 12.71], [5.68, 6.178, 19.915], [2.14, 6.101, 19.774], [5.608, 7.109, 23.809], [7.327, 5.013, 19.692], [3.86, 0.701, 23.377], [9.084, 2.346, 18.573], [7.362, 10.264, 19.687], [10.213, 9.655, 13.489], [2.108, 8.54, 22.274], [9.109, 3.293, 22.294], [9.107, 4.667, 23.763], [2.11, 1.853, 23.813], [9.146, 7.484, 18.603], [5.609, 8.539, 22.274], [0.296, 10.167, 19.656], [2.097, 7.562, 18.383], [5.655, 2.374, 18.296], [5.67, 7.734, 18.264], [3.968, 5.081, 19.718], [3.776, 10.311, 19.61], [7.358, 5.959, 23.388], [3.858, 5.96, 23.388], [7.392, 6.49, 18.06], [9.108, 7.108, 23.809], [5.607, 9.914, 23.741], [10.208, 0.78, 17.743], [2.106, 4.667, 23.762], [5.61, 3.291, 22.294], [5.665, 8.856, 19.967], [4.068, 6.481, 18.045], [9.147, 3.581, 20.181], [0.358, 5.959, 23.387], [5.676, 8.769, 16.425], [3.857, 4.699, 21.808], [0.36, 0.703, 23.377], [9.14, 8.785, 20.181], [5.634, 3.592, 20.103], [3.628, 8.976, 18.16], [0.358, 4.701, 21.807], [5.608, 4.668, 23.762], [7.359, 4.701, 21.808], [2.143, 3.64, 20.15], [0.359, 2.178, 21.998], [9.112, 9.912, 23.742], [2.107, 7.109, 23.807], [0.198, 6.25, 18.079], [3.859, 7.423, 21.992], [0.358, 7.422, 21.99], [9.109, 8.538, 22.274], [2.033, 8.846, 20.149], [8.9, 8.641, 15.366], [2.111, 3.292, 22.294], [9.11, 1.851, 23.816], [7.358, 7.422, 21.991], [7.361, 2.177, 21.999], [7.453, 3.626, 18.189], [7.47, 1.102, 17.856], [0.389, 4.896, 19.666], [5.612, 1.852, 23.816], [2.11, 9.914, 23.742], [9.089, 6.071, 20.027], [7.727, 9.021, 18.111], [3.854, 9.948, 21.789], [2.139, 7.151, 16.383], [1.535, 0.189, 16.214], [7.749, 4.419, 13.532], [1.908, 0.83, 19.513], [3.955, 0.271, 15.458], [3.928, 1.228, 18.135], [0.322, 3.424, 18.174], [10.209, 8.02, 10.612], [7.415, 8.524, 13.842], [9.31, 5.951, 15.056], [2.296, 2.572, 18.292], [8.691, 10.307, 16.548], [2.71, 2.512, 15.947], [9.171, 2.591, 13.014], [3.918, 5.096, 16.006], [9.914, 7.509, 13.183], [4.385, 2.32, 13.778], [5.468, 0.206, 11.986]]}, "structure_after_r2SCAN": {"cell_angstrom": [10.5, 10.5, 29.0], "elements": "Si O O O O Si O Si O O O O O O O O Si O O O O Si Si O Si Si Si Si O O O O O O O O O Si O O O Si Si O O O Si O Si Si Si Si O O Si O O O O O O O Si Si O O Si Si O Si O O O O O O O Hf O O O O O O Hf Hf Hf Hf Hf Hf Hf O O Hf Hf Hf Hf Hf Hf Hf Hf Hf Hf O O O O O Hf O O O Hf O O Hf O O O O O O O O O O O O O Hf O O Hf O O O O O Hf O O O O O O Sr O O O O O O In Sr In In O Sr Sr O O In", "tags": "000001100110010111111111100010001000000110111110011101001001010011111110221112121112121112222121111112212212211121221112221222122211222211122112111111111111111111", "positions_angstrom": [[9.438, 1.567, 7.32], [3.667, 6.087, 7.479], [10.252, 8.343, 5.7], [7.912, 2.169, 7.473], [0.241, 3.894, 8.601], [2.484, 8.203, 14.614], [6.955, 1.996, 11.499], [0.986, 3.529, 7.228], [6.335, 0.138, 7.234], [6.526, 6.602, 11.956], [0.845, 9.582, 17.775], [3.45, 8.221, 9.003], [4.907, 9.695, 5.343], [1.445, 2.196, 10.519], [9.073, 8.654, 8.199], [2.918, 4.441, 12.598], [1.75, 5.469, 13.066], [7.398, 4.323, 9.919], [1.225, 6.193, 11.698], [5.795, 3.069, 15.872], [3.918, 8.902, 14.245], [6.178, 7.579, 10.701], [8.912, 4.974, 10.036], [2.473, 6.713, 13.913], [10.287, 6.927, 11.762], [6.342, 1.71, 7.59], [2.511, 9.424, 8.413], [1.383, 8.343, 5.903], [1.347, 9.293, 14.413], [2.467, 2.821, 7.35], [5.47, 8.047, 7.283], [5.261, 2.635, 6.774], [5.251, 5.056, 13.513], [9.355, 0.16, 6.539], [1.267, 4.969, 6.554], [10.402, 2.577, 6.464], [9.43, 6.233, 8.94], [3.481, 10.419, 5.754], [10.253, 1.352, 8.714], [1.915, 10.269, 9.621], [5.373, 6.688, 9.564], [2.72, 5.62, 6.233], [4.46, 2.471, 15.219], [9.158, 5.784, 11.425], [5.963, 2.121, 9.14], [5.497, 8.945, 11.141], [4.443, 3.93, 12.635], [7.583, 8.795, 5.954], [6.082, 9.27, 6.419], [6.397, 3.071, 10.41], [4.926, 9.98, 14.924], [9.069, 7.734, 9.465], [2.229, 6.995, 5.469], [0.9, 0.204, 12.034], [9.071, 9.065, 6.61], [2.196, 9.582, 5.184], [5.944, 10.445, 13.75], [1.453, 8.596, 7.509], [3.56, 4.339, 5.566], [7.608, 7.886, 10.044], [3.37, 10.364, 7.395], [3.534, 0.814, 11.496], [4.518, 7.212, 8.292], [3.714, 2.834, 6.253], [9.606, 3.475, 10.572], [9.87, 1.068, 14.406], [2.036, 0.688, 10.968], [6.706, 5.819, 13.355], [0.539, 4.782, 13.856], [0.176, 2.638, 9.664], [5.091, 3.75, 11.157], [3.457, 1.497, 5.323], [0.83, 10.895, 21.416], [4.334, 3.121, 21.624], [6.731, 6.929, 14.558], [9.554, 1.785, 19.638], [6.176, 1.796, 19.49], [7.833, 1.649, 23.004], [4.514, 4.693, 17.722], [7.829, 10.894, 21.417], [8.33, 9.732, 12.581], [6.161, 7.067, 19.572], [2.522, 6.987, 19.377], [6.081, 8.056, 23.435], [7.81, 5.88, 19.308], [4.332, 1.647, 23.003], [9.536, 3.184, 18.186], [7.811, 11.153, 19.361], [10.135, 9.781, 13.291], [2.581, 9.486, 21.9], [9.582, 4.239, 21.92], [9.58, 5.613, 23.389], [2.583, 2.799, 23.44], [9.581, 8.333, 18.192], [6.082, 9.486, 21.9], [0.755, 11.026, 19.258], [2.629, 8.462, 18.055], [6.115, 3.204, 17.951], [6.118, 8.545, 18.046], [4.404, 5.913, 19.334], [4.246, 11.192, 19.288], [7.831, 6.905, 23.014], [4.331, 6.906, 23.014], [7.856, 7.285, 17.684], [9.581, 8.054, 23.435], [6.08, 10.86, 23.367], [10.565, 1.553, 17.283], [2.579, 5.613, 23.389], [6.082, 4.237, 21.921], [6.13, 9.762, 19.695], [4.511, 7.306, 17.782], [9.587, 4.484, 19.779], [0.831, 6.905, 23.013], [5.933, 9.226, 15.958], [4.329, 5.645, 21.435], [0.832, 1.649, 23.003], [9.582, 9.699, 19.766], [6.112, 4.504, 19.716], [4.224, 9.78, 17.893], [0.83, 5.647, 21.433], [6.081, 5.614, 23.388], [7.832, 5.647, 21.434], [2.622, 4.54, 19.734], [0.832, 3.124, 21.624], [9.584, 10.858, 23.368], [2.58, 8.055, 23.433], [0.463, 6.969, 17.599], [4.332, 8.369, 21.618], [0.83, 8.368, 21.616], [9.582, 9.484, 21.9], [2.517, 9.771, 19.781], [9.098, 9.104, 15.328], [2.583, 4.238, 21.92], [9.582, 2.798, 23.442], [7.831, 8.368, 21.617], [7.833, 3.123, 21.625], [7.942, 4.483, 17.765], [7.887, 1.938, 17.525], [0.808, 5.767, 19.251], [6.084, 2.798, 23.442], [2.582, 10.86, 23.368], [9.551, 6.998, 19.678], [7.983, 9.836, 17.788], [4.327, 10.894, 21.415], [2.624, 7.81, 16.153], [1.621, 1.085, 15.452], [7.927, 4.856, 13.667], [2.339, 1.711, 19.132], [4.146, 0.826, 15.404], [4.414, 2.081, 17.863], [0.754, 4.236, 17.78], [10.181, 8.075, 10.606], [7.346, 8.851, 14.146], [9.494, 6.251, 15.234], [2.735, 3.394, 17.888], [8.941, 11.02, 16.239], [3.051, 3.15, 15.715], [9.218, 3.043, 12.987], [4.452, 6.03, 15.692], [10.029, 7.611, 13.192], [4.539, 2.598, 13.566], [5.551, 0.386, 11.741]]}, "run_times": ["melt and quench of 2 cells with the learned potential PET-MAD, 64 runs (162 atoms): 3,182 to 5,678 s each on 4 vCPUs (AMD EPYC, Intel Xeon).", "r²SCAN relaxation, 128 runs (162 atoms): 132 to 921 s each on 16 vCPUs (AMD EPYC, Intel Xeon).", "HSE06 single point, 4 runs (162 atoms): 503 to 770 s each on 16 vCPUs (AMD EPYC)."]}